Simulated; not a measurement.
{"formula": "Mg2HfZr", "space_group": "P4mm", "property": "optical response and colour of a metal", "method": {"name": "r²SCAN", "program": "dft", "known_error": "In our tests on 21 metals, its reflectance near 633 nm missed the measured one by 4 percentage points in the median, but by 19 to 28 in copper, TiN and AuAl₂, and in an earlier test by 38 in VN."}, "notes": ["The spectrum is that of independent particles, without local fields or spin–orbit coupling. The free electrons' damping isn't calculated, but taken as 0.1 eV. The transitions between bands are smeared by 0.1 eV, and their lifetimes, which would smooth peaks and dips, are left out.", "A reflectance is a flat surface's at normal incidence, and the colour is that of its mirror reflection in daylight. They and ε are means over polarisations. The film is free-standing and has that mean ε, and the sunlight is AM1.5G. The sphere is far smaller than the wavelength, and a value for a range is a mean over photon energy.", "The lowest plasmon is taken as the first energy at which ε₁ rises through zero with an ε₂ under 2, or under 5 if that zero is sharp. The strongest peak of energy loss can lie far higher. Over 8 eV ε₁ often grazes zero, so the plasmon can be many eV wide, and another zero could have counted. Its energy hasn't been tested against measurement."], "structure": {"cell": {"a": 3.067, "c": 9.686}, "sites": [["Mg", "1a", 0, 0, 0], ["Mg", "1b", 0.5, 0.5, 0.2504], ["Hf", "1a", 0, 0, 0.5091], ["Zr", "1b", 0.5, 0.5, 0.7361]], "relaxed_in": "r²SCAN", "starting_structure": "a calculated one from the Alexandria database"}, "values": {"unscreened_plasma_energy_of_free_electrons_eV": 4.02, "least_unscreened_plasma_energy_over_polarisations_eV": 3.02, "polarisation_of_plasmon_and_onset": "across c", "lowest_plasmon_eV": 13.51, "interband_onset_eV": null, "reflectance_percent": {"450 nm": 62, "550 nm": 63, "633 nm": 63, "650 nm": 63}, "permittivity_at_633_nm": {"ε1": -5.7, "ε2": 30}, "interband_ε2": {"0.5 eV": 23, "0.75 eV": 39, "1 eV": 43, "1.25 eV": 36, "1.5 eV": 37, "2 eV": 29, "3 eV": 16, "5 eV": 5.7}, "plasmonic_quality_−ε1/ε2_at_633_nm": 0.19, "colour_CIELAB": {"L*": 83, "a*": 0, "b*": 1, "C*": 1}, "sunlight_absorbed_by_an_opaque_piece_percent": 37, "daylight_through_a_10_nm_film_percent": 17, "width_of_hyperbolic_range_eV": 0.0, "absorption_of_a_small_sphere_in_water_um2_per_um3": {"400 to 700 nm": 12, "700 to 1350 nm": 3.7}, "mean_interband_ε2_from_800_to_2500_nm": 37}, "ground_state": {"method": "r²SCAN", "program": "dft", "energy_above_hull_meV_per_atom": 4, "magnetic_order": "none"}, "notes_on_the_results": {"notes": ["The free electrons' plasma energy is 4.02 eV (4.4 across c and 3.0 along c). The plasmon is given for light polarised across c, where the crystal conducts best. That polarisation's ε₁ first rises through zero at 0.64 eV, but with an ε₂ of 38 that is too damped to count as a plasmon. The lowest zero that is sharp, or has little loss, is the plasmon at 13.51 eV.", "Up to 8 eV, the mean ε₂ of the transitions between bands has a local peak of 43 at 1.0 eV. For light polarised across c, the ε₂ of the transitions between bands is already over 1 at 0.3 eV, the lowest energy that is looked at, so no onset is given. A clear window, in which it stays under 1 just above the plasmon, is looked for only where the plasmon lies under 5 eV.", "At 633 nm, depending on the polarisation, it reflects 60% across c and 68% along c, a contrast of 9 points by the unrounded values.", "The absorption of a small sphere of it in water has no strong, clear peak between 0.5 and 5 eV, but rises to 92 μm² per μm³ by 5 eV. The sphere's plasmon needs ε₁ near −3.5 and a small ε₂.", "From 1.41 eV to 1.80 eV, ε₁ is negative for one polarisation and positive for another, and that is the widest of several such stretches. But to count as hyperbolic it has to be larger in size than ε₂ in both, and no such range is 0.05 eV wide. Within that stretch it comes nearest at 1.64 eV, where ε is −5.4 + 30i across c and 11 + 42i along c."]}, "run_times": {"this_property": ["r²SCAN single point with independent-particle optics (4 atoms, 588 k-points, 147-point k-mesh for the optics, 67 bands, k·p interpolation between the k-points): 35 s on 4 vCPUs (AMD EPYC)."]}}